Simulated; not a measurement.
{"formula": "Pd2Cu3Au", "space_group": "Cmmm", "property": "optical response and colour of a metal", "method": {"name": "r²SCAN", "program": "dft", "known_error": "In our tests on 21 metals, its reflectance near 633 nm missed the measured one by 4 percentage points in the median, but by 19 to 28 in copper, TiN and AuAl₂, and in an earlier test by 38 in VN."}, "notes": ["The spectrum is that of independent particles, without local fields or spin–orbit coupling. The free electrons' damping isn't calculated, but taken as 0.1 eV. The transitions between bands are smeared by 0.1 eV, and their lifetimes, which would smooth peaks and dips, are left out.", "A reflectance is a flat surface's at normal incidence, and the colour is that of its mirror reflection in daylight. They and ε are means over polarisations. The film is free-standing and has that mean ε, and the sunlight is AM1.5G. The sphere is far smaller than the wavelength, and a value for a range is a mean over photon energy.", "r²SCAN puts the filled d bands of Cu too high, so any transitions from them begin too low, in a true metal by some tenths of an eV.", "The lowest plasmon is taken as the first energy at which ε₁ rises through zero with an ε₂ under 2, or under 5 if that zero is sharp."], "structure": {"cell": {"a": 4.02, "b": 12.059, "c": 3.377}, "sites": [["Pd", "4i", 0, 0.333, 0], ["Cu", "2c", 0.5, 0, 0.5], ["Cu", "4j", 0, 0.1696, 0.5], ["Au", "2a", 0, 0, 0]], "relaxed_in": "r²SCAN", "starting_structure": "a calculated one from the Alexandria database"}, "values": {"unscreened_plasma_energy_of_free_electrons_eV": 6.01, "least_unscreened_plasma_energy_over_polarisations_eV": 5.86, "polarisation_of_plasmon_and_onset": "none, as they are those of the mean ε", "lowest_plasmon_eV": null, "interband_onset_eV": null, "reflectance_percent": {"450 nm": 55, "550 nm": 61, "633 nm": 65, "650 nm": 66}, "permittivity_at_633_nm": {"ε1": -10, "ε2": 18}, "interband_ε2": {"0.5 eV": 58, "0.75 eV": 21, "1 eV": 22, "1.25 eV": 24, "1.5 eV": 26, "2 eV": 17, "3 eV": 10, "5 eV": 5.1}, "plasmonic_quality_−ε1/ε2_at_633_nm": 0.57, "colour_CIELAB": {"L*": 83, "a*": 1, "b*": 6, "C*": 6}, "sunlight_absorbed_by_an_opaque_piece_percent": 34, "daylight_through_a_10_nm_film_percent": 27, "width_of_hyperbolic_range_eV": 0.0, "absorption_of_a_small_sphere_in_water_um2_per_um3": {"400 to 700 nm": 20, "700 to 1350 nm": 4.8}, "mean_interband_ε2_from_800_to_2500_nm": 26}, "ground_state": {"method": "r²SCAN", "program": "dft", "energy_above_hull_meV_per_atom": 6, "magnetic_order": "none"}, "notes_on_the_results": {"notes": ["The free electrons' plasma energy is 6.01 eV (6.1 along a, 5.9 along b and 6.0 along c). The mean ε₁ first rises through zero at 6.97 eV, but with an ε₂ of 3.2 that is too damped to count as a plasmon. With such a loss a zero counts only if its width is under a fifth of its energy, and this one's width is more than that energy. The mean ε has no plasmon up to 24 eV.", "Up to 8 eV, the mean ε₂ of the transitions between bands has a local peak of 26 at 1.5 eV. It is already over 1 at 0.3 eV, the lowest energy that is looked at, so no onset is given.", "At 633 nm, depending on the polarisation, it reflects 66% along a, 67% along b and 63% along c, a contrast of 4 points.", "The absorption of a small sphere of it in water has no strong, clear peak between 0.5 and 5 eV, but rises to 84 μm² per μm³ by 5 eV. The sphere's plasmon needs ε₁ near −3.5 and a small ε₂.", "From 6.81 eV to 7.08 eV, ε₁ is negative for one polarisation and positive for another. But to count as hyperbolic it has to be larger in size than ε₂ in both, and no such range is 0.05 eV wide. Within that stretch it comes nearest at 6.94 eV, where ε is −0.13 + 3.3i along a, −0.07 + 3.2i along b and 0.13 + 3.1i along c."]}, "run_times": {"this_property": ["r²SCAN single point with independent-particle optics (6 atoms, 756 k-points, 378-point k-mesh for the optics, 94 bands, k·p interpolation between the k-points): 80 s on 4 vCPUs (AMD EPYC)."]}}